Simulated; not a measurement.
{"formula": "InAl7N8", "space_group": "Cm", "property": "a dopant's or impurity's charge states, levels and formation energy", "of": {"defect": "K on Al's site", "site": ["Al", "2a", 0.0872, 0, 0.6678]}, "series": ["Guests on Al's site in InAl7N8 (Cm)", "K on Al's site in different crystals"], "results": {"r²SCAN": {"method": {"name": "r²SCAN supercell at one k-point, searched from several starting structures in PBEsol, corrected for its size, and set against HSE06's band edges, with the energies of the states that are stable or nearly so from a larger supercell of 128 atoms", "program": "VASP 6.6.1 for the supercells and the alignment of the band edges, and our DFT code for the host's permittivities, gap in HSE06 and competing phases, with our own scripts for the search, the relaxations and the size correction", "known_error": "As it's run here, against 16 measured levels of s and p elements on a site (12 in Si or Ge), this method was 0.09 eV off on average, or 7% of the gap (34% at worst), where guessing mid-gap is 31% off. That passed our mark. It gave no value for 2 more. The tests of the method as it's run here weren't blind: the calculation, and our rules for which values count, were refined after results on those cases had been seen, though nothing was fitted to them. Localised holes have come out as much as 0.8 eV too deep, which for Zn in Ga₂O₃ was 108% of the measured depth. Formation energies were checked only for 8 interstitial 3d metals in Si, and were 0.43 eV (16%) from measured ones on average, and mostly too low.", "formation_energies": "They are VASP's, all lowered by 0.01 eV, which is our DFT code's difference from it on single points at a charge of −2, each with its own elements. That is because VASP's PAW files here are lighter."}, "values": {"host_band_gap_in_HSE06_eV": 4.53, "stable_charges": [0, -1, -2], "further_charges_may_be_stable": true, "transition_levels": [{"charges": "0/-1", "above_valence_band_eV": null, "below_conduction_band_eV": null}, {"charges": "-1/-2", "rests_on": "the carrier's orbital in the distorted cell without it, which avoids self-interaction", "above_valence_band_eV": 2.31, "below_conduction_band_eV": 2.22, "kind": "hole localised at the defect"}], "formation_energy_with_fermi_level_at_valence_band_top_eV": {"0": null, "-1": 8.27, "-2": 10.58}, "formation_energy_with_fermi_level_in_mid_gap_eV": 6.0, "growth_for_these_energies": {"chemical_potentials_from_elements_at_0_K_eV": {"K": -1.32, "Al": -3.06}, "in_equilibrium_with": ["the phases into which the crystal would decompose, in its place", "elemental In", "solid InN from the Materials Project", "solid KIn₇ (structure by analogy)", "solid AlN from the Materials Project"]}, "unpaired_electrons": {"-1": 1, "-2": 0}, "capture_of_a_carrier": {"charge_before": -1, "captures": "electron", "zero_phonon_line_eV": 2.22, "relaxation_energy_eV": 0.7, "mean_phonon_energy_meV": 69, "huang_rhys_factor": 10.1, "classical_barrier_to_nonradiative_capture_eV": 0.83, "emission_peak_if_radiative_eV": 1.52, "emission_width_at_300_K_eV": 0.55}}, "bader_charges": {"method": "Bader's partition of r²SCAN's density in our DFT code, on VASP's structures and spins, in units of e. They are usually much smaller than formal charges.", "by_the_cell's_charge": {"−2": {"guest": 0.69, "atom_that_it_replaces": 2.49, "nearest_neighbours": [{"element": "N", "count": 4, "mean_charge": -2.36, "in_the_perfect_crystal": -2.44}]}}}, "second_code": {"method": "Our DFT code repeated the stable states in r²SCAN as single points on VASP's structures and spins, with its own PAW files and its own energies of the elements. It then searched each for a lower electronic state, with the spin free and the atoms held. The structures, the band edges, any change in a larger supercell and any hydrogen-like estimate are taken from the first calculation, so those aren't checked. For a localised carrier only the closed shell at its structure was repeated, since its energy is taken from that.", "levels_above_valence_band": {"(−1/−2)": {"VASP_eV": 2.31, "dft_eV": 2.29, "difference_as_percent_of_the_gap": -0.5}}, "formation_energy_from_the_elements_in_mid_gap": {"VASP_eV": 7.75, "dft_eV": 7.74, "difference_as_percent": -0.1}, "search_by_charge": {"−2": "It found no state more than 0.05 eV lower."}}}, "HSE06": {"method": {"name": "HSE06 supercell at one k-point, with the atoms relaxed from where r²SCAN left them after a search in PBEsol, and from its own state with a further hole, and corrected for its size, with r²SCAN's changes of energy in a larger supercell of 128 atoms", "program": "Our DFT code, after the semilocal runs in VASP 6.6.1, with our own scripts for the search, the relaxations and the size correction", "known_error": "As it's run here, against 18 measured levels of s and p elements on a site (13 in Si or Ge), this method was 0.08 eV off on average, or 9% of the gap (36% at worst), and mostly too high, where guessing mid-gap is 32% off. That passed our mark. The tests of the method as it's run here weren't blind: the calculation, and our rules for which values count, were refined after results on those cases had been seen, though nothing was fitted to them. It usually binds a localised hole less deeply than the study in r²SCAN does."}, "values": {"host_band_gap_eV": 4.54, "stable_charges": [1, 0, -1, -2], "further_charges_may_be_stable": true, "transition_levels": [{"charges": "+1/0", "above_valence_band_eV": 0.88, "below_conduction_band_eV": 3.66}, {"charges": "0/-1", "above_valence_band_eV": 1.35, "below_conduction_band_eV": 3.19}, {"charges": "-1/-2", "above_valence_band_eV": 1.94, "below_conduction_band_eV": 2.6}], "capture_of_a_carrier": {"charge_before": -1, "captures": "electron", "zero_phonon_line_eV": 2.6, "relaxation_energy_eV": 0.79, "mean_phonon_energy_meV": 68, "huang_rhys_factor": 11.6, "classical_barrier_to_nonradiative_capture_eV": 1.04, "emission_peak_if_radiative_eV": 1.81, "emission_width_at_300_K_eV": 0.59}}}, "DD-RSH-CAM": {"method": {"name": "DD-RSH-CAM supercell at one k-point, with the atoms relaxed from where r²SCAN left them after a search in PBEsol, and from its own state with a further hole, and corrected for its size, with r²SCAN's changes of energy in a larger supercell of 128 atoms", "program": "Our DFT code, after the semilocal runs in VASP 6.6.1, with our own scripts for the search, the relaxations and the size correction", "known_error": "As it's run here, against 16 measured levels of s and p elements on a site (13 in Si or Ge), this method was 0.10 eV off on average, or 10% of the gap (42% at worst), and mostly too high, where guessing mid-gap is 31% off. That passed our mark. It gave no value for 2 more. The tests of the method as it's run here weren't blind: the calculation, and our rules for which values count, were refined after results on those cases had been seen, though nothing was fitted to them. Localised holes have come out over 1 eV too deep, which for Li in MgO is over 150% of the measured depth."}, "values": {"host_band_gap_eV": 5.22, "stable_charges": [1, 0, -1, -2], "further_charges_may_be_stable": true, "transition_levels": [{"charges": "+1/0", "above_valence_band_eV": 1.52, "below_conduction_band_eV": 3.7}, {"charges": "0/-1", "above_valence_band_eV": 2.0, "below_conduction_band_eV": 3.22}, {"charges": "-1/-2", "above_valence_band_eV": 2.58, "below_conduction_band_eV": 2.63}]}}}, "formation_energy_from_the_elements_in_mid_gap": {"about": "The guest comes from its element at 0 K, and any atom that it replaces returns to its own, so no compound limits their chemical potentials. The Fermi level is in the middle of HSE06's gap, and each method has its own lowest charge there. The elements have r²SCAN's structures and magnetic orders in each method, but for weak moments and moves worth under 0.05 eV, and any change that r²SCAN found in a larger supercell is added in each, unless the notes on HSE06 say otherwise. Unless it's noted otherwise, the r²SCAN and rev-vdW-DF2 values are VASP's, shifted by our DFT code's difference from it on single points in r²SCAN. The HSE06 value comes from the same code and supercells as its levels, with no dispersion forces. The rev-vdW-DF2 value comes from single points in VASP on r²SCAN's structures and spins, at each charge within 0.5 eV of the lowest in r²SCAN. HSE06's and rev-vdW-DF2's formation energies haven't been checked against measurements. The charge in mid-gap is −1 in r²SCAN, −2 in HSE06.", "r²SCAN": {"program": "VASP, shifted towards our DFT code", "charge": -1, "energy_eV": 7.74}, "HSE06": {"program": "our DFT code", "charge": -2, "energy_eV": 7.78, "by_charge_with_fermi_level_at_valence_band_top_eV": {"+1": 8.15, "0": 9.02, "−1": 10.38, "−2": 12.32}}, "rev-vdW-DF2": {"no_value": "In r²SCAN the state in mid-gap has a localised carrier that this functional isn't expected to hold, so it wasn't run."}, "agreement": {"on_the_sign": "they agree", "spread_eV": 0.04, "spread_as_percent_of_the_mean_size": 1}}, "explaining_quantities": {"about": "These are for the first supercell, and the charges that came out stable, except those whose energy is only an estimate. Each functional relaxes from the last one's structure, and stops once it's predicted to gain under 8 meV more (16 in r²SCAN, after its first step), so distances may be a few hundredths of an Å off its own minimum, or still the last one's. One k-point can split bonds that should be equal, by as much as 6% for a soft centre in a narrow gap, and so a splitting of that size doesn't show a real distortion. A guest's move off its site may be false too. Orbitals are Kohn–Sham ones at the supercell's one k-point, which misses the band edges, and count from that functional's own valence-band top with no correction for the cell's charge, so they aren't transition levels. The nearest atoms needn't all be bonded.", "host_band_edges_on_r²SCAN's_structure_with_the_mean_potentials_aligned": {"r²SCAN": {"valence_band_top_eV": 0.0, "conduction_band_bottom_eV": 3.81}, "HSE06": {"valence_band_top_eV": -0.63, "conduction_band_bottom_eV": 3.9}}, "host_static_permittivity_in_r²SCAN_principal_values": [8.3, 8.3, 9.5], "r²SCAN": {"moments_and_shares": "within VASP's atomic spheres", "nearest_atoms_of_the_replaced_atom_Å": {"N": [1.89, 1.92, 1.92, 1.92]}, "by_charge": {"-1": {"nearest_atoms_Å": {"N": [2.34, 2.42, 2.42, 2.47]}, "guest_off_its_site_Å": 0.18, "largest_move_of_a_host_atom_Å": 0.62, "percent_of_the_trapped_carrier_on_the_guest": 13}, "-2": {"nearest_atoms_Å": {"N": [2.4, 2.41, 2.41, 2.45]}, "largest_move_of_a_host_atom_Å": 0.65, "the_cell's_moment_μB": 0, "highest_filled_orbital": {"eV": 0.73, "percent_on_the_guest": 8}, "lowest_empty_orbital": {"eV": 4.76, "percent_on_the_guest": 1}}}}, "HSE06": {"moments_and_shares": "Hirshfeld's and Voronoi's, in our DFT code", "nearest_atoms_of_the_replaced_atom_Å": {"N": [1.89, 1.92, 1.92, 1.92]}, "by_charge": {"+1": {"nearest_atoms_Å": {"N": [2.39, 2.39, 2.41, 2.47]}, "guest_off_its_site_Å": 0.04, "largest_move_of_a_host_atom_Å": 0.52, "the_cell's_moment_μB": 3, "moment_on_the_guest_μB": 0.16, "highest_filled_orbital": {"eV": 0.2, "percent_on_the_guest": 4}, "lowest_empty_orbital": {"eV": 1.64, "percent_on_the_guest": 6}}, "0": {"nearest_atoms_Å": {"N": [2.38, 2.38, 2.42, 2.47]}, "guest_off_its_site_Å": 0.15, "largest_move_of_a_host_atom_Å": 0.59, "the_cell's_moment_μB": 2, "moment_on_the_guest_μB": 0.11, "highest_filled_orbital": {"eV": 0.42, "percent_on_the_guest": 5}, "lowest_empty_orbital": {"eV": 1.88, "percent_on_the_guest": 6}}, "-1": {"nearest_atoms_Å": {"N": [2.36, 2.42, 2.42, 2.47]}, "guest_off_its_site_Å": 0.17, "largest_move_of_a_host_atom_Å": 0.62, "the_cell's_moment_μB": 1, "moment_on_the_guest_μB": 0.06, "highest_filled_orbital": {"eV": 0.57, "percent_on_the_guest": 5}, "lowest_empty_orbital": {"eV": 2.21, "percent_on_the_guest": 6}}, "-2": {"nearest_atoms_Å": {"N": [2.39, 2.4, 2.4, 2.45]}, "guest_off_its_site_Å": 0.14, "largest_move_of_a_host_atom_Å": 0.65, "the_cell's_moment_μB": 0, "highest_filled_orbital": {"eV": 0.66, "percent_on_the_guest": 5}, "lowest_empty_orbital": {"eV": 5.52, "percent_on_the_guest": 1}}}}, "DD-RSH-CAM": {"moments_and_shares": "Hirshfeld's and Voronoi's, in our DFT code", "nearest_atoms_of_the_replaced_atom_Å": {"N": [1.89, 1.92, 1.92, 1.92]}, "by_charge": {"+1": {"nearest_atoms_Å": {"N": [2.38, 2.38, 2.4, 2.47]}, "guest_off_its_site_Å": 0.06, "largest_move_of_a_host_atom_Å": 0.52, "the_cell's_moment_μB": 3, "moment_on_the_guest_μB": 0.16, "highest_filled_orbital": {"eV": 0.24, "percent_on_the_guest": 4}, "lowest_empty_orbital": {"eV": 2.8, "percent_on_the_guest": 7}}, "0": {"nearest_atoms_Å": {"N": [2.37, 2.38, 2.42, 2.47]}, "guest_off_its_site_Å": 0.14, "largest_move_of_a_host_atom_Å": 0.59, "the_cell's_moment_μB": 2, "moment_on_the_guest_μB": 0.11, "highest_filled_orbital": {"eV": 0.42, "percent_on_the_guest": 5}, "lowest_empty_orbital": {"eV": 3.08, "percent_on_the_guest": 7}}, "-1": {"nearest_atoms_Å": {"N": [2.36, 2.42, 2.42, 2.47]}, "guest_off_its_site_Å": 0.17, "largest_move_of_a_host_atom_Å": 0.62, "the_cell's_moment_μB": 1, "moment_on_the_guest_μB": 0.06, "highest_filled_orbital": {"eV": 0.57, "percent_on_the_guest": 5}, "lowest_empty_orbital": {"eV": 3.47, "percent_on_the_guest": 7}}, "-2": {"nearest_atoms_Å": {"N": [2.4, 2.41, 2.41, 2.46]}, "guest_off_its_site_Å": 0.14, "largest_move_of_a_host_atom_Å": 0.65, "the_cell's_moment_μB": 0, "highest_filled_orbital": {"eV": 0.63, "percent_on_the_guest": 4}, "lowest_empty_orbital": {"eV": 6.29, "percent_on_the_guest": 1}}}}}, "structure": {"host": {"relaxed_in": "r²SCAN", "relaxed_by": "our DFT code", "cell": {"a": 10.17, "b": 6.315, "c": 7.464, "beta": 132.77}, "sites": [["In", "2a", 0, 0, 0], ["Al", "2a", 0.0872, 0, 0.6678], ["Al", "2a", 0.5008, 0, 0.0076], ["Al", "2a", 0.5767, 0, 0.6676], ["Al", "4b", 0.2497, 0.2528, 0.5039], ["Al", "4b", 0.3373, 0.2498, 0.1753], ["N", "2a", 0.2086, 0, 0.0022], ["N", "2a", 0.277, 0, 0.6695], ["N", "2a", 0.6919, 0, 0.0059], ["N", "2a", 0.7506, 0, 0.6437], ["N", "4b", 0.0273, 0.2674, 0.1858], ["N", "4b", 0.439, 0.2528, 0.5054]], "starting_structure": "an ordered model of a disordered alloy, made by putting other elements into a structure from the Materials Project or the Crystallography Open Database and relaxing it with the learned potential PET-OMat"}, "defect_in_r²SCAN": {"supercell_vectors_Å": [[-5.07, 6.315, 5.478], [5.07, 6.315, -5.478], [-5.1, 6.315, -5.481]], "the_16_nearest_atoms_from_the_guest_by_charge_Å": {"-1": [["N", -0.75, 0.0, 2.22], ["N", -0.92, -1.86, -1.24], ["N", -0.92, 1.86, -1.24], ["N", 2.46, 0.0, -0.12], ["Al", 2.56, 0.0, 1.75], ["Al", 2.5, -1.62, -1.07], ["Al", 2.5, 1.62, -1.07], ["Al", -0.21, -3.18, -0.2], ["Al", -0.21, 3.18, -0.2], ["Al", -0.1, -1.66, 2.74], ["Al", -0.1, 1.66, 2.74], ["In", -2.78, 0.0, 1.62], ["Al", -0.14, -1.63, -2.87], ["Al", -0.14, 1.63, -2.87], ["Al", -2.72, -1.6, -1.11], ["Al", -2.72, 1.6, -1.11]], "-2": [["N", -0.71, 0.0, 2.29], ["N", -1.01, -1.92, -1.05], ["N", -1.01, 1.92, -1.05], ["N", 2.45, 0.0, 0.11], ["Al", 2.47, -1.62, -0.83], ["Al", 2.47, 1.62, -0.83], ["Al", -0.2, -1.65, -2.65], ["Al", -0.2, 1.65, -2.65], ["Al", 2.47, 0.0, 1.99], ["Al", -0.27, -3.19, 0.03], ["Al", -0.27, 3.19, 0.03], ["In", -2.71, 0.0, 1.85], ["Al", -0.17, -1.58, 2.92], ["Al", -0.17, 1.58, 2.92], ["Al", -2.79, -1.6, -0.87], ["Al", -2.79, 1.6, -0.87]]}}}, "notes": {"on all the methods": ["Charges from +2 to −2 were calculated, in a supercell of 64 atoms whose images lie 9.8 Å apart. There, at one mean-value k-point, away from Γ, VASP relaxed 155 defect structures with PBEsol, and then, with r²SCAN, the best at each charge that the defect held. A relaxation stops, often at its first step in the second functional, once it is predicted to gain under 4 meV more in the first or 8 meV in the second (16 after its first step), and that gain is counted. One that runs out of steps may have up to 50 meV left. The size correction (after Kumagai and Oba) uses a static permittivity of 8.3 to 9.5 by axis. Of the structures in PBEsol, 28 began from random distortions on the reported site, at charges of +2, +1, 0, −1 and −2. Where PBEsol left other forms near the best there, the lowest few were relaxed in r²SCAN too. Last, four in PBEsol began from the best structure of a nearby charge. That stage found no clearly lower state that is counted. Each of three sites of Al had its own search through the charges. The numbers here are for the site Al1, on which the defect costs least in PBEsol at a charge of −2. Of the five sites that Al has, only three were calculated.", "The levels on the other sites are only for information, and are from r²SCAN's energies in the first supercell, counted from HSE06's valence-band top. So a lower state on another site may have been missed.", "Only the nearest neighbours are listed, so longer bonds may be left out.", "An element's sites are numbered in the order in which the structure lists them.", "Every value leaves out spin–orbit coupling, which in r²SCAN hardly changes the host's gap.", "The host was relaxed with its symmetry kept. On a coarser k-mesh that both codes took, VASP's gap with the supercell's PAW files differs from our DFT code's in HSE06 by −0.011 eV (−0.2%), and in DD-RSH-CAM by −0.041 eV (−0.8%). The conduction-band bottom is set by our DFT code's gap, so depths below it from VASP's cells would change by as much against VASP's own.", "DD-RSH-CAM's share of exact exchange comes from the electronic permittivity in r²SCAN, and wasn't made self-consistent. Fitted to the screening in the random-phase approximation on r²SCAN's bands, its inverse range is 1.43 Å⁻¹.", "The search can still miss a lower structure. In 91 settled defects of a random sample, twelve further random starting structures at each charge that they held lowered the least energy at some Fermi level by over 0.1 eV in 11, in r²SCAN's first supercell. The median of those falls was 0.4 eV (17% of the gap), and the largest 1.9 eV. Counting unstable charges too, 27 of 424 states fell by over 0.1 eV. This record's values include no such further random structures.", "To scale any error here, 0.1 eV is 2.2% of this crystal's gap in HSE06. The tests and other runs of ours that the methods' notes cite mostly used earlier builds of the programs."], "on r²SCAN": ["Aligned by the mean electrostatic potential, HSE06's valence-band top lies 0.63 eV below r²SCAN's, and its conduction-band bottom 0.09 eV above r²SCAN's, whose gap is 3.81 eV with the supercell's settings. Unless it is said below, a deep level stays put while those edges move, so its depth changes by that edge's shift.", "With r²SCAN, VASP also relaxed the states that are stable or nearly so in a larger supercell, of 128 atoms whose images lie 12.0 Å apart, and corrected them likewise. That changed their energies by +0.11 eV at −1, +0.13 eV at −1 with the hole trapped and +0.17 eV at −2. The results include those changes, while the structures and the relaxation that follows a capture are the first cell's. Any other charge takes the change of the nearest one that was repeated without a trapped carrier. A still larger cell might move the formation energy by up to as much again, either way.", "The level (0/−1) isn't given: a further hole may well be held like the one before it, but this method can't show how deeply. At the level (−1/−2) the hole is localised on a single N (one with 2 Al, 1 In and 1 K neighbours). Its energy is taken from the orbital that it empties, in the distorted cell with that orbital filled, since r²SCAN would spread it out, and moves with the valence-band top from r²SCAN to HSE06. It isn't known whether the defect can turn positive.", "At a charge of −2, it has 4 N at 2.40 to 2.45 Å, where Al had 4 N at 1.89 to 1.92 Å. At a charge of −1 the defect has the localised hole. 65% of its orbital is on one N, with 13% on one K nearby.", "By these energies the crystal can't form from N₂ at 1000 K and 1 bar (−1.03 eV for N), so, of the growths that its competing phases allow, the one that needs the least of that gas is taken, whether or not it is the best. These energies put the crystal 45 meV per atom above its competing phases of other formulas, so it is taken as level with them, which narrows the chemical potentials' range or fixes them.", "At a charge of −1 the defect can capture an electron from the conduction-band bottom, which frees 2.22 eV. The atoms then move, by 2.3 amu^½ Å in mass-weighted distance, and give 0.70 eV to phonons, so the emission peaks at 1.52 eV. Of that relaxation, 0.22 eV is the correction for the cell's size, mostly for the ions' polarisation beyond it. The motion and its forces are only those within the cell. By the forces that set off that motion, the phonons' mean energy is 69 meV, and so the Huang–Rhys factor is 10. That makes the band 0.52 eV wide at half its height in the cold, and 0.55 eV at 300 K. The two states' parabolas cross 0.83 eV up, which is the classical barrier to capture without light. Any error in HSE06's gap passes into these energies. Stiff modes rule the phonons' mean energy, so the Huang–Rhys factor is a lower bound. In our tests of an earlier version of this method in GaN, emission peaks were 0.15 to 0.9 eV too low, or 4 to 26% of its gap.", "These further numbers aren't settled. States at a charge of +1 and 0 aren't counted, since this method can't put a further, loosely held hole on the same footing as the trapped first one. If they are counted, then by r²SCAN's own states, at +2, +1, 0, −1 and −2, without the trapped one, (+1/0) lies 1.00 eV above the valence-band top, and (0/−1) lies 1.49 eV above the valence-band top.", "These numbers aren't settled, and are only for information. With the Fermi level at the valence-band top, the formation energy came out at 8.07 eV or less at a charge of 0. A bound isn't a run's energy, but that of the next charge with a weakly bound carrier added.", "The supercell's shape and volume were held, and the strain around this K reaches its images, so the formation energies may be too high or too low.", "HSE06 often makes so wide a gap too narrow, by a few tenths of an eV or, in the widest, by over 2 eV, so levels may lie further from one edge or both than is given, and one just inside the true gap may be missed. The edges' error also passes into the formation energies of charged states, and of those with a shallow or localised carrier.", "The chemical potentials rest on energies at 0 K in r²SCAN, by our DFT code, of the elements, the host and any competing phases, each relaxed within its symmetry and searched for lower magnetic states in small cells. Those phases were picked from lists of known and predicted crystals by earlier calculations and learned potentials' estimates, so one may have been missed. Unmeasured cells that seem to be only the host with a little of the guest weren't counted.", "The potentials depend on a compound of which our lists have no measured structure. If it isn't really so stable, the defect would usually cost less."], "on HSE06": ["Our DFT code then relaxed the perfect cell and seven of the defect's structures in HSE06, on the same lattice. The perfect cell's atoms moved by up to 0.01 Å, which gained 0.01 eV, and the defect's structures were given the same moves beforehand. The valence-band top and the gap of 4.54 eV are HSE06's by our DFT code for the crystal's own cell, whose atoms were relaxed likewise, but on a k-mesh and with its symmetry kept. That widened the gap by 0.01 eV.", "At each structure's end our DFT code searched for a lower electronic state, with the net spin free. The atoms were held in that search, so it can miss a state that is lower only once they have moved. For the states that count it found none more than 0.03 eV lower.", "At a charge of 0 the defect was also relaxed from this hybrid's state at a charge of −1, with a further hole put on another N nearby, which gave the state that counts, whose gain on relaxing is from there. It takes the larger supercell's change at −1, whatever is said of its own charge.", "With r²SCAN, VASP also relaxed the states that are stable or nearly so in a larger supercell, of 128 atoms whose images lie 12.0 Å apart, and corrected them likewise. That changed their energies by +0.13 eV at −1 and +0.17 eV at −2. HSE06 wasn't run in that cell, and its energies at those charges are given the same changes. Any other charge takes the change of the nearest one that was repeated without a trapped carrier. Where its own hole is spread and not trapped, that state takes the change of the one without it.", "As the Fermi level rises through the gap, the defect's charge goes from +1 to 0, then −1, then −2. (+1/0) lies 0.88 eV above the valence-band top and 3.66 eV below the conduction-band bottom. (0/−1) lies 1.35 eV above the valence-band top and 3.19 eV below the conduction-band bottom. (−1/−2) lies 1.94 eV above the valence-band top and 2.60 eV below the conduction-band bottom.", "Counting from the valence-band top, the study from r²SCAN's energies, in HSE06's gap of 4.53 eV on r²SCAN's structure, has (0/−1) not settled; (−1/−2) at 2.31 eV. That study's energy at a charge of −1 isn't plain r²SCAN's, whose self-interaction tends to spread a carrier. The trapped hole's energy is taken from its orbital, as calculated in the same structure without that carrier.", "At a charge of −1, with one unpaired electron and 70% of the atoms' spin on one N, it has 4 N at 2.36 to 2.47 Å, where Al had 4 N at 1.89 to 1.92 Å. At a charge of 0, with two unpaired electrons and 70% of the atoms' spin on two N, it has 4 N at 2.38 to 2.47 Å, where Al had 4 N at 1.89 to 1.92 Å.", "The defect's own relaxation in HSE06 gained 0.08 eV at +2, 0.26 eV at +1, 0.50 eV at 0, 0.01 eV at −1 and 0.00 eV at −2. With self-interaction taken out, the study in r²SCAN traps a hole 2.31 eV from the valence-band top, at a charge of −1. Methods can differ by half an eV or more on such a carrier, even on one structure.", "At a charge of −1 the defect can capture an electron from the conduction-band bottom, which frees 2.60 eV. The atoms then move, by 2.3 amu^½ Å in mass-weighted distance, and give 0.79 eV to phonons, so the emission peaks at 1.81 eV. Of that relaxation, 0.20 eV is the correction for the cell's size, mostly for the ions' polarisation beyond it. The motion and its forces are only those within the cell. By the forces that set off that motion, the phonons' mean energy is 68 meV, and so the Huang–Rhys factor is 12. That makes the band 0.55 eV wide at half its height in the cold, and 0.59 eV at 300 K. The two states' parabolas cross 1.0 eV up, which is the classical barrier to capture without light. Any error in HSE06's gap passes into these energies. Stiff modes rule the phonons' mean energy, so the Huang–Rhys factor is a lower bound. This hybrid's light, as it's calculated here, wasn't checked against measurement.", "HSE06 often makes so wide a gap too narrow, by a few tenths of an eV or, in the widest, by over 2 eV, so levels may lie further from one edge or both than is given, and one just inside the true gap may be missed.", "The search can miss holes that are trapped on separate anions, and the hybrid was given a further start for them only where its notes say so, on one choice of atoms. So a state with several holes may lie lower than any here, by some tenths of an eV or more, which would move or add levels on the valence band's side.", "A further hole began with its spin parallel to the others. "], "on DD-RSH-CAM": ["Our DFT code then relaxed the perfect cell and seven of the defect's structures in DD-RSH-CAM, on the same lattice. The perfect cell's atoms moved by up to 0.01 Å, which gained 0.01 eV, and the defect's structures were given the same moves beforehand. The valence-band top and the gap of 5.22 eV are DD-RSH-CAM's by our DFT code for the crystal's own cell, whose atoms were relaxed likewise, but on a k-mesh and with its symmetry kept. That widened the gap by 0.01 eV. DD-RSH-CAM's share of exact exchange falls from 100% at short range to 22% at long range, which is the inverse of the crystal's electronic permittivity, and is half way between at 0.3 Å.", "At each structure's end our DFT code searched for a lower electronic state, with the net spin free. The atoms were held in that search, so it can miss a state that is lower only once they have moved. For the states that count it found none more than 0.03 eV lower.", "At a charge of 0 the defect was also relaxed from this hybrid's state at a charge of −1, with a further hole put on another N nearby, which gave the state that counts, whose gain on relaxing is from there. It takes the larger supercell's change at −1, whatever is said of its own charge.", "With r²SCAN, VASP also relaxed the states that are stable or nearly so in a larger supercell, of 128 atoms whose images lie 12.0 Å apart, and corrected them likewise. That changed their energies by +0.13 eV at −1 and +0.17 eV at −2. DD-RSH-CAM wasn't run in that cell, and its energies at those charges are given the same changes. Any other charge takes the change of the nearest one that was repeated without a trapped carrier. Where its own hole is spread and not trapped, that state takes the change of the one without it.", "Counting from the valence-band top, the study from r²SCAN's energies, in HSE06's gap of 4.5 eV, has (0/−1) not settled; (−1/−2) at 2.31 eV. That puts (−1/−2) 2.22 eV below HSE06's conduction-band bottom. That study's energy at a charge of −1 isn't plain r²SCAN's, whose self-interaction tends to spread a carrier. The trapped hole's energy is taken from its orbital, as calculated in the same structure without that carrier.", "At a charge of −2, it has 4 N at 2.40 to 2.46 Å, where Al had 4 N at 1.89 to 1.92 Å. At a charge of −1, with one unpaired electron and 75% of the atoms' spin on one N, it has 4 N at 2.36 to 2.47 Å, where Al had 4 N at 1.89 to 1.92 Å. At a charge of 0, with two unpaired electrons and 73% of the atoms' spin on two N, it has 4 N at 2.37 to 2.47 Å, where Al had 4 N at 1.89 to 1.92 Å. At a charge of +1, with three unpaired electrons and 73% of the atoms' spin on three N, it has 4 N at 2.38 to 2.47 Å, where Al had 4 N at 1.89 to 1.92 Å.", "The defect's own relaxation in DD-RSH-CAM gained 0.13 eV at +2, 0.42 eV at +1, 0.50 eV at 0, 0.01 eV at −1 and 0.01 eV at −2. With self-interaction taken out, the study in r²SCAN traps a hole 2.31 eV from the valence-band top, at a charge of −1. Methods can differ by half an eV or more on such a carrier, even on one structure.", "Of that relaxation, 0.21 eV is the correction for the cell's size, mostly for the ions' polarisation beyond it. The motion and its forces are only those within the cell. By the forces that set off that motion, the phonons' mean energy is 68 meV, and so the Huang–Rhys factor is 13. That makes the band 0.57 eV wide at half its height in the cold, and 0.61 eV at 300 K. The two states' parabolas cross 0.92 eV up, which is the classical barrier to capture without light. Any error in DD-RSH-CAM's gap passes into these energies. Stiff modes rule the phonons' mean energy, so the Huang–Rhys factor is a lower bound. This hybrid's light, as it's calculated here, wasn't checked against measurement.", "The search can miss holes that are trapped on separate anions, and the hybrid was given a further start for them only where its notes say so, on one choice of atoms. So a state with several holes may lie lower than any here, by some tenths of an eV or more, which would move or add levels on the valence band's side.", "A further hole began with its spin parallel to the others. "]}, "run_times": ["HSE06 single point, with a search for lower states, in our DFT code, 2 runs (64 atoms): 66 to 89 s each on 8 vCPUs (AMD EPYC, Intel Xeon).", "HSE06 relaxation, with a search for lower states, in our DFT code, 8 runs (64 atoms): 68 to 892 s each on 8 vCPUs (AMD EPYC, Intel Xeon).", "HSE06 band edges of the host in our DFT code (16 atoms): 20 s on 16 vCPUs (AMD EPYC).", "HSE06 relaxation of the host's own cell in our DFT code (16 atoms): 82 s on 8 vCPUs (Intel Xeon).", "HSE06 band edges of the host in our DFT code (16 atoms): 69 s on 8 vCPUs (Intel Xeon).", "DD-RSH-CAM single point, with a search for lower states, in our DFT code, 2 runs (64 atoms): 201 to 259 s each on 8 vCPUs (AMD EPYC, Intel Xeon).", "DD-RSH-CAM relaxation, with a search for lower states, in our DFT code, 8 runs (64 atoms): 85 to 719 s each on 8 vCPUs (AMD EPYC, Intel Xeon).", "DD-RSH-CAM band edges of the host in our DFT code (16 atoms): 29 s on 16 vCPUs (AMD EPYC).", "DD-RSH-CAM relaxation of the host's own cell in our DFT code (16 atoms): 123 s on 8 vCPUs (Intel Xeon).", "DD-RSH-CAM band edges of the host in our DFT code (16 atoms): 55 s on 8 vCPUs (Intel Xeon).", "HSE06 single point of a reference in our DFT code, 2 runs (1 atoms): 12 to 30 s each on 8 vCPUs (AMD EPYC).", "r²SCAN single point, with a search for lower states, in our DFT code, 3 runs (64 atoms): 17 to 23 s each on 8 vCPUs (AMD EPYC).", "r²SCAN single point of a reference in our DFT code, 2 runs (1 atoms): 3 to 5 s each on 8 vCPUs (AMD EPYC)."]}